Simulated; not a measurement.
{"formula": "ZnTe", "space_group": "F-43m", "property": "point defect", "of": {"defect": "Li on Zn's site"}, "method": {"name": "r²SCAN+rVV10 supercell at one k-point, searched from several starting structures in PBEsol, corrected for its size, and set against HSE06's band edges, with the energies of the states that are stable or nearly so from a larger supercell of 128 atoms", "program": "VASP 6.6.1, with our DFT code for the band edges and the permittivity, and pydefect 0.10.1 for the correction", "known_error": "Twenty-four acceptors' levels were 0.26 eV from measured ones on average, and mostly too deep; formation energies were 0.5 eV off for Schottky and Frenkel pairs, nearly all in halides, and a like calculation of neutral oxygen vacancies was 0.8 eV off; those tests had no larger supercell, with which 21 acceptors' error fell from 0.22 to 0.16 eV."}, "notes": ["Charges from +1 to −1 were calculated, in a supercell of 54 atoms whose images lie 12.9 Å apart. There, at one mean-value k-point, away from Γ, VASP relaxed six defect structures with PBEsol, and then, with r²SCAN+rVV10, the best at each charge that the defect held. A relaxation stops, often at its first step in the second functional, once it is predicted to gain under 4 meV more in the first or 8 meV in the second, and that gain is counted. One that runs out of steps may have up to 50 meV left. The size correction (after Kumagai and Oba) uses a static permittivity of 10.3.", "Only the nearest neighbours are listed, so longer bonds may be left out.", "The remaining notes are on the crystal's structure and ground state.", "The gap in r²SCAN+rVV10 is typically 20 to 30% too narrow, by our tests.", "With spin–orbit coupling a gap in r²SCAN+rVV10 is usually too narrow, so it needn't be nearer the real one than the gap without."], "values": {"host_band_gap_eV": 2.32, "stable_charges": [0, -1], "transition_levels": [{"charges": "0/-1", "above_valence_band_eV": 0.07, "below_conduction_band_eV": 2.24, "kind": "shallow acceptor"}], "formation_energy_with_fermi_level_at_valence_band_top_eV": {"0": 0.9, "-1": 0.97}, "formation_energy_with_fermi_level_in_mid_gap_eV": -0.19, "growth_for_these_energies": {"favours_the_defect": "most", "chemical_potentials_from_elements_at_0_K_eV": {"Li": -1.77, "Zn": -1.07}, "in_equilibrium_with": ["elemental Te", "solid Li₂Te from the Materials Project"]}}, "measured": ["Measured on ZnTe (F-43m): defect level above the valence band 0.06 eV (for Li, acceptor, Zn site, ionization energy).", "Measured on ZnTe (F-43m): defect level above the valence band 60.5 meV (for Li, acceptor).", "Measured on ZnTe (F-43m): defect level above the valence band 60.6 meV, or 0.0606 eV (for Li, acceptor, Zn site)."], "structure": {"cell": {"a": 6.082}, "sites": [["Zn", "4a", 0, 0, 0], ["Te", "4c", 0.25, 0.25, 0.25]], "relaxed_in": "r²SCAN+rVV10", "starting_structure": "a measured one from the Crystallography Open Database"}, "ground_state": {"method": "r²SCAN+rVV10", "program": "our DFT code", "energy_above_hull_meV_per_atom": 0, "magnetic_order": "none"}, "notes_on_the_results": {"notes": ["Aligned by the mean electrostatic potential, HSE06's valence-band top lies 0.26 eV below r²SCAN+rVV10's, and its conduction-band bottom 0.22 eV above r²SCAN+rVV10's, whose gap is 1.84 eV with the supercell's settings. These values leave out spin–orbit coupling, which narrows the ground state's gap by 0.28 eV. Unless it is said below, a deep level stays put while those edges move, so its depth changes by that edge's shift.", "With r²SCAN+rVV10, VASP also relaxed the states that are stable or nearly so in a larger supercell, of 128 atoms whose images lie 17.2 Å apart, and corrected them likewise. That changed their energies by −0.01 eV at −1. The results include those changes, while the structures and any other state's energy are the first cell's. Counting from the valence-band top, the first cell alone gave (0/−1) shallow, about 0.075 eV from the valence-band top by a hydrogen-like model.", "The level (0/−1) is shallow: no deeper state of its hole was found by a search that began in PBEsol, and a hydrogen-like model with a calculated band mass of 0.59 free-electron masses binds it by roughly 0.075 eV.", "At a charge of −1, it has 4 Te at 2.64 Å, where Zn had 4 Te at 2.63 Å.", "With the Fermi level less than 1.35 eV below the conduction-band bottom its energy is below zero, so it would form until it had pushed the Fermi level back."]}, "run_times": {"this_property": ["Our DFT code, r²SCAN single point, 2 runs (2 atoms): 4 s (6×6×6 k-mesh) and 5 s (9×9×9 k-mesh) on 4 vCPUs (AMD EPYC).", "Our DFT code, r²SCAN single point with band energies, 3 runs (2 atoms): from 3 s (6×6×6 k-mesh, bands at 9 k-points) to 4 s (6×6×6 k-mesh, bands at 45 k-points) on 4 vCPUs (AMD EPYC), summing to 10 s.", "Our DFT code, HSE06 single point with band energies (2 atoms, 6×6×6 k-mesh, bands at 3 k-points): 14 s on 16 vCPUs (AMD EPYC).", "Our DFT code, r²SCAN DFPT Γ-point phonons, permittivity and Born charges with their ground state (2 atoms, 7×7×7 k-mesh, 7×7×7 k-mesh for the density and further k-points of its own for the field's response): 13 s on 4 vCPUs (AMD EPYC).", "pydefect, finite-size charge corrections, 6 runs: 2 to 3 s each on 4 vCPUs, summing to 16 s.", "Its runs, timed or not, include those on the perfect crystal, and any on an element, but not those behind its hull of competing phases."]}}